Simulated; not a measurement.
{"formula": "FeRuO4", "space_group": "I4_1md", "property": "spontaneous polarisation and its reversal", "method": {"name": "r²SCAN+U (U = 2.5 eV on Fe), with a search for a non-polar structure from which the Berry phase could be followed, at 0 K", "program": "The DFT code, with our own scripts for that search", "known_error": "The error of these figures isn't known, since our tests against measurement counted no such run."}, "notes": ["References were sought only in the crystal's primitive cell. An antipolar order that needs a larger cell wasn't tried, and could lie far lower, even below the crystal.", "The remaining notes are on the crystal's structure and ground state.", "r²SCAN+U can choose the wrong magnetic order, or give one to a crystal that really has none."], "caution": "Some of these results are doubtful; see the notes after them.", "values": {"spontaneous_polarisation_μC_per_cm2": null, "switching_barrier_upper_bound_meV_per_atom": null, "polar_well_depth_upper_bound_meV_per_atom": null, "ideal_switching_field_upper_bound_MV_per_cm": null}, "structure": {"cell": {"a": 6.468, "c": 6.033}, "sites": [["Fe", "4a", 0, 0, 0], ["Ru", "4a", 0, 0, 0.4877], ["O", "8b", 0, 0.1981, 0.2525], ["O", "8b", 0, 0.1974, 0.7339]], "relaxed_in": "r²SCAN+U (U = 2.5 eV on Fe)", "starting_structure": "a calculated one from the Alexandria database"}, "ground_state": {"method": "r²SCAN+U", "program": "dft", "energy_above_hull_meV_per_atom": 0, "magnetic_order": "antiferromagnetic"}, "notes_on_the_results": {"notes": ["No polarisation or barrier is given. The reference is a non-polar structure halfway to the reversed crystal, but it came out with no gap, or one under 0.15 eV, which in a magnet may be a failing of the calculation. Each atom is taken straight to a nearby place of its kind in the reversed copy, so routes on which a group turns far, and most on which layers slide, aren't tried.", "Relaxed with its symmetry held, the reference has space group I4_1/amd, and came out 416 meV per atom above the crystal.", "With its own axes and origin (choice 2), it has a = 6.097 Å and c = 7.921 Å, with Fe at 4a (0, 0.75, 0.125), Ru at 4b (0, 0.25, 0.375) and O at 16h (0, 0.0193, 0.7189).", "The reference lies so high that it says little of how firmly the crystal is polar, and no depth is given for the polar well.", "With a U this crystal's electrons have several states, which weren't searched again in the reference. That could therefore lie lower, so its energy, the well's depth and the field aren't given as values. Where a reference slides back into the crystal, it is relaxed again from a symmetric filling of the orbitals, which can leave it tens of meV per atom too high.", "The remaining notes are on the crystal's structure and ground state.", "The crystal has moments on Ru, which has no U, and in our tests on such compounds the gap in r²SCAN+U was typically a third of HSE06's.", "The ground state leaves out spin–orbit coupling, which is strong on Ru, and can change or remove the moments, and with them the order and any gap."]}, "run_times": {"this_property": ["r²SCAN+U relaxation, 3 runs (12 atoms, spin-polarised): from 9 s (7×7×7 k-mesh, 2 steps) to 36 s (192 k-points, 14 steps) on 16 vCPUs (Intel Xeon), summing to 80 s.", "r²SCAN+U single point (12 atoms, 7×7×7 k-mesh, spin-polarised): 65 s on 4 vCPUs (Intel Xeon).", "r²SCAN+U single point (12 atoms, 576 k-points, spin-polarised): 14 s on 16 vCPUs (Intel Xeon).", "Together these used 29 vCPU-minutes."]}}